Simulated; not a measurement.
{"series": "Competing phases: rutile TiO₂ with 1 M for Ti and 2 Ta for Ti in 8 formula units, in the lowest arrangement found, stress-free", "what_changes": "M", "about": "These values are gathered from the members' own records, and the series may have further members that aren't given here. A pair of members is compared in the methods that have both. The methods disagree on it if two put it in opposite orders, each by more than any stated margin, and it's otherwise too close to tell if one is within that margin. Signs are counted likewise. A percentage is null where the mean size is within the margin. Agreement between methods doesn't show that they're right.", "quantities": [{"quantity": "the anatase phase's energy over the rutile one's, in meV per formula unit", "methods_and_checks": ["DFT in VASP at 0 K, in small ordered cells, from structures that the learned potential PET-MAD proposed. Each functional has its own relaxations, but for HSE06, which is on the r²SCAN+rVV10 structures. Of the checks against measurements that bear on such cells, r²SCAN+rVV10 passed none and missed 1, as the members' records say. A doped cell is one arrangement in one shape of cell, either of which can decide the sign of a change. Every method here puts undoped anatase, brookite and α-PbO₂-type TiO₂ below rutile, though all three are measured to lie above it."], "members": [{"member": "Ba", "note": "As the cell repeats, its added Ta and Ba atoms form endless rows of sites under 4.7 Å apart, with the arrangement that is lowest in r²SCAN+rVV10 and the LDA. As the cell repeats, its added Ta and Ba atoms form an endless network of sites under 4.7 Å apart, with the arrangement that is lowest in PBEsol. The rutile cell ends in another form in PBEsol than in r²SCAN+rVV10 and the LDA, so their values are for different structures, in which some distances differ by about 1.0 Å or more, even at one volume. From some starts the learned potential relaxed the rutile cell into another structure, which it put about 47 meV per formula unit lower, so that cell is probably only metastable. The rutile cell is partly rebuilt, since in r²SCAN+rVV10 and the LDA its framework has 3 bonds that the ideal phase lacks. The rutile cell is partly rebuilt, since in PBEsol its framework has 2 bonds that the ideal phase lacks. The functionals end in different forms of the rutile cell, whose framework's bonds number 47 in r²SCAN+rVV10, 45 in PBEsol and 48 in the LDA. HSE06's energy for the rutile cell isn't for the form that r²SCAN+rVV10 kept, but for another of that functional's relaxed forms, which HSE06 puts 8 meV per formula unit lower.", "r²SCAN+rVV10": -135.9, "PBEsol": -121.1, "LDA": -144.8, "HSE06": -143.2}, {"member": "Be", "note": "As the cell repeats, its added Ta and Be atoms form an endless network of sites under 4.7 Å apart. The rutile cell is partly rebuilt, since its framework has 1 bond that the ideal phase lacks.", "r²SCAN+rVV10": 70.4, "PBEsol": 23.6, "LDA": 47.7, "HSE06": -4.2}, {"member": "Ca", "note": "As the cell repeats, its added Ta and Ca atoms form an endless network of sites under 4.7 Å apart.", "r²SCAN+rVV10": -4.7, "PBEsol": -61.3, "LDA": -27.5, "HSE06": -99.6}, {"member": "Mg", "note": "As the cell repeats, its added Ta and Mg atoms form an endless network of sites under 4.7 Å apart.", "r²SCAN+rVV10": 17.4, "PBEsol": -42.0, "LDA": -12.4, "HSE06": -70.8}, {"member": "Pb", "note": "As the cell repeats, its added Pb and Ta atoms form an endless network of sites under 4.7 Å apart. The rutile cell ends in another form in PBEsol than in r²SCAN+rVV10 and the LDA, so their values are for different structures, in which some distances differ by about 1.8 Å or more, even at one volume. The functionals end in different forms of the rutile cell, whose framework's bonds number 45 in r²SCAN+rVV10, 44 in PBEsol and 47 in the LDA. The anatase cell ends in another form in the LDA than in r²SCAN+rVV10 and PBEsol, so their values are for different structures, in which some distances differ by about 0.9 Å or more, even at one volume. HSE06's energy for the rutile cell isn't for the form that r²SCAN+rVV10 kept, but for another of that functional's relaxed forms, which HSE06 puts 29 meV per formula unit lower.", "r²SCAN+rVV10": -102.6, "PBEsol": -122.5, "LDA": -120.6, "HSE06": -170.3}, {"member": "Sr", "note": "As the cell repeats, its added Ta and Sr atoms form an endless network of sites under 4.7 Å apart, with the arrangement that is lowest in r²SCAN+rVV10 and the LDA. As the cell repeats, its added Ta and Sr atoms form endless rows of sites under 4.7 Å apart, with the arrangement that is lowest in PBEsol. The rutile cell ends in another form in PBEsol than in r²SCAN+rVV10 and the LDA, so their values are for different structures, in which some distances differ by about 2.0 Å or more, even at one volume. HSE06's energy for the rutile cell isn't for the form that r²SCAN+rVV10 kept, but for another of that functional's relaxed forms, which HSE06 puts 18 meV per formula unit lower.", "r²SCAN+rVV10": -85.6, "PBEsol": -114.6, "LDA": -109.5, "HSE06": -144.0}, {"member": "Zn", "note": "As the cell repeats, its added Ta and Zn atoms form an endless network of sites under 4.7 Å apart.", "r²SCAN+rVV10": 31.0, "PBEsol": -30.8, "LDA": -0.1, "HSE06": -63.8}], "agreement": {"margin": 1.5, "all methods": {"on_each_member's_sign": {"agree": 4, "disagree": 3}, "on_each_pair's_order": {"agree": 19, "disagree": 1, "too_close_to_tell": 1}}, "PBEsol against r²SCAN+rVV10": {"on_each_member's_sign": {"agree": 5, "disagree": 2}, "on_each_pair's_order": {"agree": 20, "disagree": 0, "too_close_to_tell": 1}, "mean_difference": -37.0, "mean_absolute_difference_as_percent_of_the_mean_size": 64.4, "mean_absolute_difference_in_changes_between_members_as_percent_of_their_mean_size": 34.0}, "LDA against r²SCAN+rVV10": {"on_each_member's_sign": {"agree": 5, "disagree": 1, "too_close_to_tell": 1}, "on_each_pair's_order": {"agree": 21, "disagree": 0}, "mean_difference": -22.5, "mean_absolute_difference_as_percent_of_the_mean_size": 35.1, "mean_absolute_difference_in_changes_between_members_as_percent_of_their_mean_size": 9.2}, "HSE06 against r²SCAN+rVV10": {"on_each_member's_sign": {"agree": 4, "disagree": 3}, "on_each_pair's_order": {"agree": 19, "disagree": 1, "too_close_to_tell": 1}, "mean_difference": -69.4, "mean_absolute_difference_as_percent_of_the_mean_size": 108.6, "mean_absolute_difference_in_changes_between_members_as_percent_of_their_mean_size": 36.0}}}, {"quantity": "the α-PbO₂-type phase's energy over the rutile one's, in meV per formula unit", "methods_and_checks": ["DFT in VASP at 0 K, in small ordered cells, from structures that the learned potential PET-MAD proposed. Each functional has its own relaxations, but for HSE06, which is on the r²SCAN+rVV10 structures. Of the checks against measurements that bear on such cells, r²SCAN+rVV10 passed none and missed 1, as the members' records say. A doped cell is one arrangement in one shape of cell, either of which can decide the sign of a change. Every method here puts undoped anatase, brookite and α-PbO₂-type TiO₂ below rutile, though all three are measured to lie above it."], "members": [{"member": "Ba", "note": "As the cell repeats, its added Ta and Ba atoms form endless rows of sites under 4.7 Å apart, with the arrangement that is lowest in r²SCAN+rVV10 and the LDA. As the cell repeats, its added Ta and Ba atoms form an endless network of sites under 4.7 Å apart, with the arrangement that is lowest in PBEsol. The rutile cell ends in another form in PBEsol than in r²SCAN+rVV10 and the LDA, so their values are for different structures, in which some distances differ by about 1.0 Å or more, even at one volume. From some starts the learned potential relaxed the rutile cell into another structure, which it put about 47 meV per formula unit lower, so that cell is probably only metastable. The rutile cell is partly rebuilt, since in r²SCAN+rVV10 and the LDA its framework has 3 bonds that the ideal phase lacks. The rutile cell is partly rebuilt, since in PBEsol its framework has 2 bonds that the ideal phase lacks. The functionals end in different forms of the rutile cell, whose framework's bonds number 47 in r²SCAN+rVV10, 45 in PBEsol and 48 in the LDA. The α-PbO₂-type cell is partly rebuilt, since its framework has 4 bonds that the ideal phase lacks. HSE06's energy for the rutile cell isn't for the form that r²SCAN+rVV10 kept, but for another of that functional's relaxed forms, which HSE06 puts 8 meV per formula unit lower.", "r²SCAN+rVV10": -123.1, "PBEsol": -78.8, "LDA": -128.5, "HSE06": -48.8}, {"member": "Be", "note": "As the cell repeats, its added Ta and Be atoms form an endless network of sites under 4.7 Å apart. The rutile cell is partly rebuilt, since its framework has 1 bond that the ideal phase lacks. The α-PbO₂-type cell is partly rebuilt, since its framework has 1 bond that the ideal phase lacks.", "r²SCAN+rVV10": 1.3, "PBEsol": 7.6, "LDA": -2.5, "HSE06": 25.9}, {"member": "Ca", "note": "As the cell repeats, its added Ta and Ca atoms form an endless network of sites under 4.7 Å apart. The α-PbO₂-type cell is partly rebuilt, since its framework has 4 bonds that the ideal phase lacks. HSE06's energy for the α-PbO₂-type cell isn't for the form that r²SCAN+rVV10 kept, but for another of that functional's relaxed forms, which HSE06 puts 9 meV per formula unit lower.", "r²SCAN+rVV10": -65.3, "PBEsol": -50.0, "LDA": -85.6, "HSE06": -30.8}, {"member": "Mg", "note": "As the cell repeats, its added Ta and Mg atoms form an endless network of sites under 4.7 Å apart.", "r²SCAN+rVV10": -22.0, "PBEsol": -18.2, "LDA": -25.5, "HSE06": -5.1}, {"member": "Pb", "note": "As the cell repeats, its added Pb and Ta atoms form an endless network of sites under 4.7 Å apart. The rutile cell ends in another form in PBEsol than in r²SCAN+rVV10 and the LDA, so their values are for different structures, in which some distances differ by about 1.8 Å or more, even at one volume. The functionals end in different forms of the rutile cell, whose framework's bonds number 45 in r²SCAN+rVV10, 44 in PBEsol and 47 in the LDA. The α-PbO₂-type cell is partly rebuilt, since its framework has 3 bonds that the ideal phase lacks. HSE06's energy for the rutile cell isn't for the form that r²SCAN+rVV10 kept, but for another of that functional's relaxed forms, which HSE06 puts 29 meV per formula unit lower.", "r²SCAN+rVV10": -123.0, "PBEsol": -76.7, "LDA": -132.4, "HSE06": -43.2}, {"member": "Sr", "note": "As the cell repeats, its added Ta and Sr atoms form an endless network of sites under 4.7 Å apart, with the arrangement that is lowest in r²SCAN+rVV10 and the LDA. As the cell repeats, its added Ta and Sr atoms form endless rows of sites under 4.7 Å apart, with the arrangement that is lowest in PBEsol. The rutile cell ends in another form in PBEsol than in r²SCAN+rVV10 and the LDA, so their values are for different structures, in which some distances differ by about 2.0 Å or more, even at one volume. The α-PbO₂-type cell is partly rebuilt, since its framework has 4 bonds that the ideal phase lacks. HSE06's energy for the rutile cell isn't for the form that r²SCAN+rVV10 kept, but for another of that functional's relaxed forms, which HSE06 puts 18 meV per formula unit lower.", "r²SCAN+rVV10": -132.4, "PBEsol": -93.7, "LDA": -157.7, "HSE06": -53.2}, {"member": "Zn", "note": "As the cell repeats, its added Ta and Zn atoms form an endless network of sites under 4.7 Å apart.", "r²SCAN+rVV10": -28.7, "PBEsol": -23.4, "LDA": -30.0, "HSE06": -11.4}], "agreement": {"margin": 1.5, "all methods": {"on_each_member's_sign": {"agree": 6, "disagree": 1}, "on_each_pair's_order": {"agree": 20, "disagree": 1}}, "PBEsol against r²SCAN+rVV10": {"on_each_member's_sign": {"agree": 6, "disagree": 0, "too_close_to_tell": 1}, "on_each_pair's_order": {"agree": 20, "disagree": 0, "too_close_to_tell": 1}, "mean_difference": 22.9, "mean_absolute_difference_as_percent_of_the_mean_size": 32.3, "mean_absolute_difference_in_changes_between_members_as_percent_of_their_mean_size": 34.1}, "LDA against r²SCAN+rVV10": {"on_each_member's_sign": {"agree": 6, "disagree": 0, "too_close_to_tell": 1}, "on_each_pair's_order": {"agree": 20, "disagree": 0, "too_close_to_tell": 1}, "mean_difference": -9.86, "mean_absolute_difference_as_percent_of_the_mean_size": 13.9, "mean_absolute_difference_in_changes_between_members_as_percent_of_their_mean_size": 15.9}, "HSE06 against r²SCAN+rVV10": {"on_each_member's_sign": {"agree": 6, "disagree": 0, "too_close_to_tell": 1}, "on_each_pair's_order": {"agree": 20, "disagree": 0, "too_close_to_tell": 1}, "mean_difference": 46.7, "mean_absolute_difference_as_percent_of_the_mean_size": 65.9, "mean_absolute_difference_in_changes_between_members_as_percent_of_their_mean_size": 51.9}}}]}